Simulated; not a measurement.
{"formula": "GdPtF7", "space_group": "P2_1/c", "property": "relaxed structure and formation energy", "method": {"name": "r²SCAN", "program": "our DFT code", "known_error": "On oxides and halides in our tests, it missed measured formation enthalpies by 0.07 eV per atom and volumes by 1% on average. Its competing phases and elements may have used any of our builds. Put on one zero, their energies agreed within 0.13 meV per atom in nine of ten, but about one magnetic run in fifty ended in another state."}, "notes": ["A learned potential took the relaxation's first steps, and DFT finished it. No distortion of lower symmetry was looked for, except any that an order of spins or orbitals brings, so the crystal may be unstable against one.", "The values with spin–orbit coupling rest on a further run, with no atom moved and the spins started along c. All the others leave it out. In our tests on six compounds, our DFT code and VASP differed by 0.01 eV per atom on average in the coupling's effect on the formation energy.", "The hull is built from a list of measured and predicted phases of these elements, in the same method. Most of those were relaxed by a learned potential and then loosely by DFT, which in a few left the potential's cell as it was.", "In our tests the cohesive energies of 22 transition metals missed by 0.4 eV per atom on average, and a compound carries its elements' errors in proportion.", "A label such as F1 counts that element's sites, in the structure's order.", "The formation energy is relative to ferromagnetic hcp Gd, fcc Pt and F₂ molecules.", "Our list of phases has no other structure of this formula, so none was compared.", "The gap of a halide in r²SCAN is typically 25 to 35% too narrow, by our tests.", "With spin–orbit coupling a gap in r²SCAN is usually too narrow, so it needn't be nearer the real one than the gap without.", "r²SCAN can choose the wrong magnetic order, or give one to a crystal that really has none."], "caution": "Some of these results are doubtful; see the notes after them.", "structure": {"cell": {"a": 8.916, "b": 5.493, "c": 12.008, "beta": 117.96}, "sites": [["Gd", "4e", 0.1874, 0.2386, 0.264], ["Pt", "4e", 0.2721, 0.7426, 0.0424], ["F", "4e", 0.0264, 0.7452, 0.9504], ["F", "4e", 0.0355, 0.5995, 0.7312], ["F", "4e", 0.2572, 0.5581, 0.1744], ["F", "4e", 0.275, 0.0374, 0.1318], ["F", "4e", 0.2766, 0.0588, 0.4594], ["F", "4e", 0.2924, 0.5675, 0.414], ["F", "4e", 0.4824, 0.2288, 0.3617]], "relaxed_in": "r²SCAN", "before_relaxation": {"source": "a calculated one from the Materials Project", "space_group": "P2_1/c", "cell": {"a": 8.923, "b": 5.493, "c": 12.002, "beta": 117.98}, "sites": [["Gd", "4e", 0.1876, 0.239, 0.2643], ["Pt", "4e", 0.2724, 0.7434, 0.0427], ["F", "4e", 0.0258, 0.7443, 0.95], ["F", "4e", 0.036, 0.5998, 0.731], ["F", "4e", 0.2569, 0.5594, 0.1753], ["F", "4e", 0.2743, 0.0399, 0.1317], ["F", "4e", 0.2785, 0.0594, 0.4601], ["F", "4e", 0.2933, 0.5667, 0.4138], ["F", "4e", 0.4816, 0.2305, 0.3603]]}}, "values": {"formation_energy_eV_per_atom": -2.816, "energy_above_hull_meV_per_atom": 0, "cohesive_energy_eV_per_atom": 4.58, "band_gap_eV": 2.98, "gap_is_direct": true, "least_direct_gap_eV": 2.98, "density_g_per_cm3": 6.21, "volume_Å3_per_atom": 14.43, "magnetic_order": "antiferromagnetic", "kind_of_order_is_decided_in_this_method": false, "net_moment_μB_per_formula_unit": 0.0, "formation_energy_with_spin_orbit_eV_per_atom": -2.834, "band_gap_with_spin_orbit_eV": 2.79, "dimensions_of_bonding": 3, "is_polar": false, "nearest_neighbours_Å": {"Pt–F": 1.94, "Gd–F": 2.2}, "neighbours": {"Gd": "8 F at 2.20 to 2.41 Å", "Pt": "6 F at 1.94 Å [PtF₆ octahedron]", "F1, F3, F4, F5, F6 and F7": "1 Pt at 1.94 Å and 1 Gd at 2.29 to 2.41 Å", "F2": "2 Gd at 2.20 and 2.22 Å (145° apart)"}, "lowest_mixture_of_other_formulas": [{"formula": "PtF4", "space_group": "Fdd2", "share_of_atoms": 0.556, "formation_energy_eV_per_atom": -1.44, "structure_is_from": "the Materials Project"}, {"formula": "GdF3", "space_group": "Pnma", "share_of_atoms": 0.444, "formation_energy_eV_per_atom": -4.412, "structure_is_by_analogy": true}], "energy_above_that_mixture_meV_per_atom": -56}, "notes_on_the_results": {"notes": ["The lowest orders that were compared lie within 1 meV per magnetic atom of each other, so in this method the crystal would order only below about 10 K, if at all, unless other pairs of spins couple more strongly.", "Through its 8 F, Gd shares corners with 2 Gd and 6 Pt. Through its 6 F, Pt shares corners with 6 Gd.", "The relaxed crystal is itself among the listed phases, one from the Materials Project, and the Materials Project or the COD lists a sample in its space group.", "The magnetic order is undecided, since the lowest states are too close to rank with confidence.", "The band gap is direct, at a point near k = (0.5, 0.43, 0). Here k is in the reciprocal axes of the conventional cell.", "Its band edges weren't searched for again with spin–orbit coupling, so its gap with that may be too wide."]}, "run_times": {"relaxation_and_ground_state": ["The learned potential PET-OMat, first guess at the structure, which DFT may not use (36 atoms): 10 s on 4 vCPUs (AMD EPYC).", "Our DFT code, r²SCAN single point, 20 runs (spin-polarised): from 11 s (36 atoms, 24 k-points, light settings) to 2.0 min (36 atoms, 80 k-points) on 16 vCPUs (AMD EPYC), summing to 10 min.", "Our DFT code, r²SCAN relaxation (36 atoms, 24 k-points, spin-polarised, 5 steps): 38 s on 16 vCPUs (AMD EPYC).", "Our DFT code, r²SCAN single point with band energies, 4 runs (36 atoms, spin-polarised): from 30 s (12 k-points, bands at 14 k-points) to 2.0 min (80 k-points, bands at 60 k-points) on 16 vCPUs (AMD EPYC), summing to 5.8 min.", "Our DFT code, r²SCAN+SOC single point with band energies (36 atoms, 12 k-points, bands at 14 k-points): 61 s on 16 vCPUs (AMD EPYC).", "Together these used 4.7 vCPU-hours."]}}